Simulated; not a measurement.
{"material": "amorphous Sc₀.₆Ta₀.₄O₁.₉ on 4H-SiC", "family": "amorphous insulators on GaN and silicon carbide", "design": {"channel": "4H-SiC", "host": "Sc", "guest": "Ta", "share": 0.4, "nitrogen": 0}, "what": "one periodic stack of amorphous Sc₀.₆Ta₀.₄O₁.₉ and 4H-SiC(0001), with two interfaces", "formula": "Sc19Ta13C120H24O73Si120", "method": "Quenched from the melt with the learned potential PET-MAD, and partly relaxed in r²SCAN with the channel's inner planes held. The barriers use this stack's line-up, HSE06 edges for the channel, and dielectric-dependent PBE0 edges for the vibrating glass. The channel is two mirrored halves, whose backs are capped with hydrogen and face each other across a gap.", "check_against_measurements": {"summary": "Barriers for holes were compared with 18 photoemission values from three groups, mostly of simple oxides on GaN. A change of insulator within one group's values was 0.63 eV off, against 1.03 eV for predicting no change, but among the metal oxides alone it was hardly better than predicting no change. Barriers for electrons failed the same check (1.6 eV off, no better than no change), and oxynitrides, the interface's own dipole and the other properties are unchecked.", "properties": {"barrier for holes": {"bar": "missed, with an error in a change of 0.63 eV, where 0.5 was allowed and predicting no change gives 1.03", "least_change_taken_as_resolved": "0.65 eV"}}, "failed": {"barrier for electrons": "an error in a change of 1.63 eV, against a bar of 0.50 and 1.60 for predicting no change"}}, "known_limit": "Against 12 measured cases on GaN and SiC, ten of this method's conduction edges were within about 0.8 eV, as often high as low. MgO's was about 3 eV too low, and that of an oxide of Al and Ti 1.5 eV too high. So a change in the barrier for electrons between insulators was no better than predicting none.", "caveats": ["By our own rule, a cell is partly crystallised if its cations' strongest Bragg peak is over half a perfect crystal's. Glassy ones have 0.15 to 0.4 of it, and some lie between.", "The hybrid's gaps of these glasses can miss those of real films by about 2 eV either way. Silica's is 9.9 eV against a measured 8.9 (Afanas'ev and Stesmans, 2000), and MgO's barriers on GaN are 2.3 eV for holes and 0.1 for electrons, against a measured 1.2 and 2.8 (Supardan and colleagues, 2019)."], "quench_ps": 14.1, "partly_crystallised": false, "strongest_bragg_peak_of_the_cations": 0.229, "barriers_ev": {"electrons": 0.364, "holes": 2.27}, "r2scan_gap_at_one_k_point_ev": 2.493, "largest_force_left_ev_angstrom": 0.037, "structure_from_learned_potential": {"lattice_angstrom": [[9.228, 5.328, 0.0], [-9.228, 5.328, 0.0], [0.0, 0.0, 43.565]], "sites_fractional": [["Si", 0.0004, 0.5089, 0.6313], ["Si", 0.1711, 0.8367, 0.6283], ["Si", 0.9972, 0.004, 0.6281], ["Si", 0.1698, 0.3345, 0.6313], ["Si", 0.3342, 0.6675, 0.6306], ["Si", 0.3347, 0.1678, 0.6282], ["Si", 0.5001, 0.5018, 0.6279], ["Si", 0.6659, 0.8341, 0.6289], ["Si", 0.4985, 0.9975, 0.6283], ["Si", 0.6698, 0.3334, 0.6284], ["Si", 0.8347, 0.6714, 0.6278], ["Si", 0.8314, 0.167, 0.6299], ["C", 0.1684, 0.6684, 0.6151], ["C", 0.3348, 0.0019, 0.614], ["C", 0.1676, 0.169, 0.6147], ["C", 0.3323, 0.5011, 0.6151], ["C", 0.4984, 0.8318, 0.6145], ["C", 0.5026, 0.3347, 0.6146], ["C", 0.667, 0.6682, 0.6143], ["C", 0.8313, 0.0023, 0.614], ["C", 0.666, 0.1658, 0.6147], ["C", 0.8336, 0.5022, 0.6146], ["C", 0.0033, 0.8379, 0.6146], ["C", 0.001, 0.3374, 0.6177], ["Si", 0.167, 0.6665, 0.5716], ["Si", 0.3333, 0.0001, 0.571], ["Si", 0.1667, 0.1674, 0.5714], ["Si", 0.3326, 0.5002, 0.5717], ["Si", 0.4994, 0.8326, 0.5713], ["Si", 0.5006, 0.3335, 0.5712], ["Si", 0.6666, 0.6669, 0.5711], ["Si", 0.8327, 0.0006, 0.5711], ["Si", 0.6666, 0.1662, 0.5713], ["Si", 0.8335, 0.5003, 0.5713], ["Si", 0.0008, 0.8344, 0.5712], ["Si", 0.0005, 0.3343, 0.5726], ["C", 0.1667, 0.5, 0.5569], ["C", 0.3333, 0.8333, 0.5569], ["C", 0.1667, 1.0, 0.5569], ["C", 0.3333, 0.3333, 0.5569], ["C", 0.5, 0.6667, 0.5569], ["C", 0.5, 0.1667, 0.5569], ["C", 0.6667, 0.5, 0.5569], ["C", 0.8333, 0.8333, 0.5569], ["C", 0.6667, 1.0, 0.5569], ["C", 0.8333, 0.3333, 0.5569], ["C", 0.0, 0.6667, 0.5569], ["C", 0.0, 0.1667, 0.5569], ["Si", 0.1667, 0.5, 0.5135], ["Si", 0.3333, 0.8333, 0.5135], ["Si", 0.1667, 1.0, 0.5135], ["Si", 0.3333, 0.3333, 0.5135], ["Si", 0.5, 0.6667, 0.5135], ["Si", 0.5, 0.1667, 0.5135], ["Si", 0.6667, 0.5, 0.5135], ["Si", 0.8333, 0.8333, 0.5135], ["Si", 0.6667, 1.0, 0.5135], ["Si", 0.8333, 0.3333, 0.5135], ["Si", 0.0, 0.6667, 0.5135], ["Si", 0.0, 0.1667, 0.5135], ["C", 0.1667, 0.6667, 0.499], ["C", 0.3333, 0.0, 0.499], ["C", 0.1667, 0.1667, 0.499], ["C", 0.3333, 0.5, 0.499], ["C", 0.5, 0.8333, 0.499], ["C", 0.5, 0.3333, 0.499], ["C", 0.6667, 0.6667, 0.499], ["C", 0.8333, 0.0, 0.499], ["C", 0.6667, 0.1667, 0.499], ["C", 0.8333, 0.5, 0.499], ["C", 0.0, 0.8333, 0.499], ["C", 0.0, 0.3333, 0.499], ["Si", 0.1667, 0.6667, 0.4556], ["Si", 0.3333, 0.0, 0.4556], ["Si", 0.1667, 0.1667, 0.4556], ["Si", 0.3333, 0.5, 0.4556], ["Si", 0.5, 0.8333, 0.4556], ["Si", 0.5, 0.3333, 0.4556], ["Si", 0.6667, 0.6667, 0.4556], ["Si", 0.8333, 0.0, 0.4556], ["Si", 0.6667, 0.1667, 0.4556], ["Si", 0.8333, 0.5, 0.4556], ["Si", 0.0, 0.8333, 0.4556], ["Si", 0.0, 0.3333, 0.4556], ["C", 1.0, 0.5, 0.4413], ["C", 0.1667, 0.8333, 0.4413], ["C", 0.0, 0.0, 0.4413], ["C", 0.1667, 0.3333, 0.4413], ["C", 0.3333, 0.6667, 0.4413], ["C", 0.3333, 0.1667, 0.4413], ["C", 0.5, 0.5, 0.4413], ["C", 0.6667, 0.8333, 0.4413], ["C", 0.5, 1.0, 0.4413], ["C", 0.6667, 0.3333, 0.4413], ["C", 0.8333, 0.6667, 0.4413], ["C", 0.8333, 0.1667, 0.4413], ["Si", 1.0, 0.5, 0.3979], ["Si", 0.1667, 0.8333, 0.3979], ["Si", 0.0, 0.0, 0.3979], ["Si", 0.1667, 0.3333, 0.3979], ["Si", 0.3333, 0.6667, 0.3979], ["Si", 0.3333, 0.1667, 0.3979], ["Si", 0.5, 0.5, 0.3979], ["Si", 0.6667, 0.8333, 0.3979], ["Si", 0.5, 1.0, 0.3979], ["Si", 0.6667, 0.3333, 0.3979], ["Si", 0.8333, 0.6667, 0.3979], ["Si", 0.8333, 0.1667, 0.3979], ["C", 0.1667, 0.6667, 0.3834], ["C", 0.3333, 0.0, 0.3834], ["C", 0.1667, 0.1667, 0.3834], ["C", 0.3333, 0.5, 0.3834], ["C", 0.5, 0.8333, 0.3834], ["C", 0.5, 0.3333, 0.3834], ["C", 0.6667, 0.6667, 0.3834], ["C", 0.8333, 0.0, 0.3834], ["C", 0.6667, 0.1667, 0.3834], ["C", 0.8333, 0.5, 0.3834], ["C", 0.0, 0.8333, 0.3834], ["C", 0.0, 0.3333, 0.3834], ["H", 0.1667, 0.6667, 0.3588], ["H", 0.3333, 0.0, 0.3588], ["H", 0.1667, 0.1667, 0.3588], ["H", 0.3333, 0.5, 0.3588], ["H", 0.5, 0.8333, 0.3588], ["H", 0.5, 0.3333, 0.3588], ["H", 0.6667, 0.6667, 0.3588], ["H", 0.8333, 0.0, 0.3588], ["H", 0.6667, 0.1667, 0.3588], ["H", 0.8333, 0.5, 0.3588], ["H", 0.0, 0.8333, 0.3588], ["H", 0.0, 0.3333, 0.3588], ["Si", 0.0015, 0.5, 0.9981], ["Si", 0.1631, 0.8359, 0.9992], ["Si", 0.9966, 0.9984, 0.9994], ["Si", 0.1625, 0.3327, 0.0], ["Si", 0.3313, 0.6689, 0.9984], ["Si", 0.3308, 0.1687, 0.0004], ["Si", 0.4982, 0.4996, 0.0005], ["Si", 0.6622, 0.8319, 0.999], ["Si", 0.4951, 0.0001, 0.9995], ["Si", 0.6647, 0.3333, 0.0004], ["Si", 0.83, 0.6688, 0.9988], ["Si", 0.8296, 0.1669, 0.0007], ["C", 0.1642, 0.6686, 0.0135], ["C", 0.3298, 0.0007, 0.0139], ["C", 0.1631, 0.1661, 0.0142], ["C", 0.3308, 0.5006, 0.0138], ["C", 0.498, 0.8344, 0.0139], ["C", 0.4987, 0.3335, 0.0148], ["C", 0.6645, 0.6672, 0.0141], ["C", 0.83, 0.9991, 0.0137], ["C", 0.6629, 0.1662, 0.0145], ["C", 0.8334, 0.5018, 0.0126], ["C", 0.9968, 0.8327, 0.0142], ["C", 0.997, 0.3336, 0.0143], ["Si", 0.1661, 0.667, 0.0571], ["Si", 0.3326, 0.9998, 0.0576], ["Si", 0.1658, 0.1664, 0.0576], ["Si", 0.3328, 0.5004, 0.0574], ["Si", 0.4996, 0.8334, 0.0574], ["Si", 0.4998, 0.3333, 0.058], ["Si", 0.6665, 0.6671, 0.0576], ["Si", 0.8327, 0.9996, 0.0575], ["Si", 0.6658, 0.1664, 0.0578], ["Si", 0.8339, 0.5007, 0.0571], ["Si", 0.9995, 0.833, 0.0576], ["Si", 0.9996, 0.3337, 0.0577], ["C", 0.1667, 0.5, 0.0721], ["C", 0.3333, 0.8333, 0.0721], ["C", 0.1667, 1.0, 0.0721], ["C", 0.3333, 0.3333, 0.0721], ["C", 0.5, 0.6667, 0.0721], ["C", 0.5, 0.1667, 0.0721], ["C", 0.6667, 0.5, 0.0721], ["C", 0.8333, 0.8333, 0.0721], ["C", 0.6667, 1.0, 0.0721], ["C", 0.8333, 0.3333, 0.0721], ["C", 0.0, 0.6667, 0.0721], ["C", 0.0, 0.1667, 0.0721], ["Si", 0.1667, 0.5, 0.1156], ["Si", 0.3333, 0.8333, 0.1156], ["Si", 0.1667, 1.0, 0.1156], ["Si", 0.3333, 0.3333, 0.1156], ["Si", 0.5, 0.6667, 0.1156], ["Si", 0.5, 0.1667, 0.1156], ["Si", 0.6667, 0.5, 0.1156], ["Si", 0.8333, 0.8333, 0.1156], ["Si", 0.6667, 1.0, 0.1156], ["Si", 0.8333, 0.3333, 0.1156], ["Si", 0.0, 0.6667, 0.1156], ["Si", 0.0, 0.1667, 0.1156], ["C", 0.1667, 0.6667, 0.1301], ["C", 0.3333, 0.0, 0.1301], ["C", 0.1667, 0.1667, 0.1301], ["C", 0.3333, 0.5, 0.1301], ["C", 0.5, 0.8333, 0.1301], ["C", 0.5, 0.3333, 0.1301], ["C", 0.6667, 0.6667, 0.1301], ["C", 0.8333, 0.0, 0.1301], ["C", 0.6667, 0.1667, 0.1301], ["C", 0.8333, 0.5, 0.1301], ["C", 0.0, 0.8333, 0.1301], ["C", 0.0, 0.3333, 0.1301], ["Si", 0.1667, 0.6667, 0.1734], ["Si", 0.3333, 0.0, 0.1734], ["Si", 0.1667, 0.1667, 0.1734], ["Si", 0.3333, 0.5, 0.1734], ["Si", 0.5, 0.8333, 0.1734], ["Si", 0.5, 0.3333, 0.1734], ["Si", 0.6667, 0.6667, 0.1734], ["Si", 0.8333, 0.0, 0.1734], ["Si", 0.6667, 0.1667, 0.1734], ["Si", 0.8333, 0.5, 0.1734], ["Si", 0.0, 0.8333, 0.1734], ["Si", 0.0, 0.3333, 0.1734], ["C", 1.0, 0.5, 0.1877], ["C", 0.1667, 0.8333, 0.1877], ["C", 0.0, 0.0, 0.1877], ["C", 0.1667, 0.3333, 0.1877], ["C", 0.3333, 0.6667, 0.1877], ["C", 0.3333, 0.1667, 0.1877], ["C", 0.5, 0.5, 0.1877], ["C", 0.6667, 0.8333, 0.1877], ["C", 0.5, 1.0, 0.1877], ["C", 0.6667, 0.3333, 0.1877], ["C", 0.8333, 0.6667, 0.1877], ["C", 0.8333, 0.1667, 0.1877], ["Si", 1.0, 0.5, 0.2312], ["Si", 0.1667, 0.8333, 0.2312], ["Si", 0.0, 0.0, 0.2312], ["Si", 0.1667, 0.3333, 0.2312], ["Si", 0.3333, 0.6667, 0.2312], ["Si", 0.3333, 0.1667, 0.2312], ["Si", 0.5, 0.5, 0.2312], ["Si", 0.6667, 0.8333, 0.2312], ["Si", 0.5, 1.0, 0.2312], ["Si", 0.6667, 0.3333, 0.2312], ["Si", 0.8333, 0.6667, 0.2312], ["Si", 0.8333, 0.1667, 0.2312], ["C", 0.1667, 0.6667, 0.2457], ["C", 0.3333, 0.0, 0.2457], ["C", 0.1667, 0.1667, 0.2457], ["C", 0.3333, 0.5, 0.2457], ["C", 0.5, 0.8333, 0.2457], ["C", 0.5, 0.3333, 0.2457], ["C", 0.6667, 0.6667, 0.2457], ["C", 0.8333, 0.0, 0.2457], ["C", 0.6667, 0.1667, 0.2457], ["C", 0.8333, 0.5, 0.2457], ["C", 0.0, 0.8333, 0.2457], ["C", 0.0, 0.3333, 0.2457], ["H", 0.1667, 0.6667, 0.2702], ["H", 0.3333, 0.0, 0.2702], ["H", 0.1667, 0.1667, 0.2702], ["H", 0.3333, 0.5, 0.2702], ["H", 0.5, 0.8333, 0.2702], ["H", 0.5, 0.3333, 0.2702], ["H", 0.6667, 0.6667, 0.2702], ["H", 0.8333, 0.0, 0.2702], ["H", 0.6667, 0.1667, 0.2702], ["H", 0.8333, 0.5, 0.2702], ["H", 0.0, 0.8333, 0.2702], ["H", 0.0, 0.3333, 0.2702], ["O", 0.9617, 0.6937, 0.8345], ["Sc", 0.8054, 0.9701, 0.6954], ["O", 0.3335, 0.2903, 0.7167], ["O", 0.0055, 0.6981, 0.9114], ["O", 0.8439, 0.5971, 0.7234], ["O", 0.5877, 0.8727, 0.8964], ["O", 0.9303, 0.7739, 0.7775], ["Sc", 0.9467, 0.8932, 0.8211], ["O", 0.4832, 0.9815, 0.6658], ["O", 0.4275, 0.5374, 0.909], ["O", 0.4194, 0.7812, 0.7298], ["O", 0.7382, 0.1373, 0.7763], ["O", 0.792, 0.8286, 0.7307], ["O", 0.355, 0.2201, 0.9033], ["Sc", 0.4032, 0.2153, 0.7543], ["O", 0.8565, 0.3634, 0.9089], ["O", 0.67, 0.8374, 0.6658], ["Ta", 0.6803, 0.3342, 0.9199], ["Sc", 0.6694, 0.1698, 0.8162], ["O", 0.0496, 0.8898, 0.7103], ["O", 0.1561, 0.3264, 0.9623], ["O", 0.1654, 0.5831, 0.891], ["Sc", 0.3323, 0.046, 0.9286], ["O", 0.9868, 0.0188, 0.6652], ["O", 0.2294, 0.3206, 0.845], ["Sc", 0.4758, 0.9638, 0.8751], ["O", 0.8489, 0.0986, 0.9087], ["O", 0.1503, 0.3041, 0.9033], ["O", 0.5319, 0.9043, 0.8026], ["O", 0.825, 0.6817, 0.9608], ["O", 0.9942, 0.5401, 0.6681], ["O", 0.9912, 0.9815, 0.9619], ["O", 0.674, 0.0433, 0.718], ["O", 0.9679, 0.0208, 0.8578], ["Ta", 0.9658, 0.8366, 0.9306], ["Sc", 0.5127, 0.3474, 0.6909], ["O", 0.5981, 0.2716, 0.7238], ["O", 0.1716, 0.9837, 0.8234], ["O", 0.7086, 0.0662, 0.8518], ["O", 0.3818, 0.3475, 0.7852], ["Sc", 0.2824, 0.4938, 0.8784], ["O", 0.8161, 0.3846, 0.8198], ["O", 0.8227, 0.1654, 0.9628], ["O", 0.0399, 0.5679, 0.7759], ["Sc", 0.1737, 0.1574, 0.8779], ["Ta", 0.99, 0.6944, 0.6947], ["O", 0.6598, 0.4873, 0.908], ["Ta", 0.2268, 0.6438, 0.7559], ["Sc", 0.174, 0.6754, 0.9354], ["O", 0.3879, 0.0066, 0.7224], ["Sc", 0.6534, 0.9945, 0.9377], ["O", 0.7177, 0.5095, 0.7792], ["O", 0.8159, 0.1624, 0.6679], ["O", 0.4993, 0.4943, 0.963], ["O", 0.4935, 0.4956, 0.6652], ["Ta", 0.5474, 0.7436, 0.8127], ["O", 0.0172, 0.4952, 0.9603], ["O", 0.9916, 0.1038, 0.7259], ["Sc", 0.935, 0.2063, 0.7611], ["O", 0.6654, 0.3319, 0.9625], ["O", 0.0986, 0.3356, 0.7887], ["O", 0.3387, 0.17, 0.6658], ["O", 0.3408, 0.611, 0.7869], ["Ta", 0.3483, 0.8557, 0.6971], ["O", 0.5518, 0.5353, 0.7223], ["O", 0.4756, 0.0949, 0.8409], ["O", 0.8083, 0.8154, 0.9061], ["O", 0.4128, 0.5854, 0.8381], ["O", 0.3252, 0.6752, 0.9613], ["O", 0.6195, 0.6981, 0.7792], ["Sc", 0.9854, 0.2998, 0.932], ["O", 0.654, 0.8278, 0.9608], ["O", 0.3321, 0.1787, 0.9628], ["O", 0.4932, 0.0042, 0.9617], ["O", 0.3013, 0.8173, 0.8431], ["O", 0.7186, 0.8164, 0.8371], ["Ta", 0.3255, 0.958, 0.8129], ["O", 0.3367, 0.6683, 0.6689], ["Sc", 0.3406, 0.4989, 0.6979], ["Ta", 0.7816, 0.9704, 0.8759], ["O", 0.1859, 0.3313, 0.6691], ["O", 0.2871, 0.8373, 0.7768], ["O", 0.6737, 0.3246, 0.6666], ["O", 0.8958, 0.3246, 0.7255], ["O", 0.1989, 0.0585, 0.7575], ["Ta", 0.8914, 0.5612, 0.8008], ["O", 0.2981, 0.8698, 0.9026], ["O", 0.1835, 0.8347, 0.6665], ["O", 0.9418, 0.0239, 0.7854], ["O", 0.159, 0.8431, 0.9605], ["Ta", 0.7077, 0.6353, 0.7472], ["O", 0.5574, 0.1313, 0.9081], ["O", 0.1184, 0.9829, 0.9071], ["O", 0.216, 0.4952, 0.7315], ["Sc", 0.1615, 0.1339, 0.6942], ["Ta", 0.7347, 0.2317, 0.7029], ["Sc", 0.3269, 0.3453, 0.935], ["O", 0.1591, 0.7101, 0.7179], ["Sc", 0.62, 0.6407, 0.9292], ["O", 0.4766, 0.1145, 0.7839], ["Ta", 0.0018, 0.9477, 0.752], ["Sc", 0.5299, 0.9858, 0.7569], ["O", 0.8535, 0.6888, 0.6649], ["Ta", 0.2786, 0.413, 0.8061], ["Sc", 0.1227, 0.7284, 0.8727]]}, "structure_after_r2scan": {"lattice_angstrom": [[9.228, 5.328, 0.0], [-9.228, 5.328, 0.0], [0.0, 0.0, 43.565]], "sites_fractional": [["Si", 0.0009, 0.5053, 0.6306], ["Si", 0.1716, 0.835, 0.6286], ["Si", 0.9993, 0.0027, 0.6289], ["Si", 0.1715, 0.3374, 0.6309], ["Si", 0.3361, 0.6684, 0.6292], ["Si", 0.335, 0.1678, 0.6285], ["Si", 0.5013, 0.5007, 0.6287], ["Si", 0.6671, 0.8327, 0.6293], ["Si", 0.4998, 0.9979, 0.6285], ["Si", 0.6704, 0.3321, 0.629], ["Si", 0.8364, 0.6698, 0.6283], ["Si", 0.8329, 0.1659, 0.6299], ["C", 0.1687, 0.6673, 0.6149], ["C", 0.3352, 0.0014, 0.6145], ["C", 0.1679, 0.1691, 0.6151], ["C", 0.3351, 0.502, 0.6149], ["C", 0.5012, 0.8332, 0.6144], ["C", 0.5035, 0.3342, 0.615], ["C", 0.6684, 0.6671, 0.6148], ["C", 0.833, 0.0008, 0.6146], ["C", 0.6673, 0.1653, 0.6149], ["C", 0.8342, 0.5008, 0.6149], ["C", 0.0042, 0.837, 0.615], ["C", 0.0016, 0.3359, 0.6172], ["Si", 0.1669, 0.6663, 0.5714], ["Si", 0.3334, 0.0, 0.5711], ["Si", 0.1666, 0.1672, 0.5716], ["Si", 0.3333, 0.5003, 0.5715], ["Si", 0.5002, 0.8331, 0.5713], ["Si", 0.5009, 0.3336, 0.5714], ["Si", 0.6668, 0.6666, 0.5714], ["Si", 0.833, 0.0002, 0.5714], ["Si", 0.6667, 0.1661, 0.5714], ["Si", 0.8333, 0.4999, 0.5714], ["Si", 0.0011, 0.8343, 0.5714], ["Si", 0.0004, 0.3339, 0.5723], ["C", 0.1667, 0.5, 0.5569], ["C", 0.3333, 0.8333, 0.5569], ["C", 0.1667, 1.0, 0.5569], ["C", 0.3333, 0.3333, 0.5569], ["C", 0.5, 0.6667, 0.5569], ["C", 0.5, 0.1667, 0.5569], ["C", 0.6667, 0.5, 0.5569], ["C", 0.8333, 0.8333, 0.5569], ["C", 0.6667, 1.0, 0.5569], ["C", 0.8333, 0.3333, 0.5569], ["C", 0.0, 0.6667, 0.5569], ["C", 0.0, 0.1667, 0.5569], ["Si", 0.1667, 0.5, 0.5135], ["Si", 0.3333, 0.8333, 0.5135], ["Si", 0.1667, 1.0, 0.5135], ["Si", 0.3333, 0.3333, 0.5135], ["Si", 0.5, 0.6667, 0.5135], ["Si", 0.5, 0.1667, 0.5135], ["Si", 0.6667, 0.5, 0.5135], ["Si", 0.8333, 0.8333, 0.5135], ["Si", 0.6667, 1.0, 0.5135], ["Si", 0.8333, 0.3333, 0.5135], ["Si", 0.0, 0.6667, 0.5135], ["Si", 0.0, 0.1667, 0.5135], ["C", 0.1667, 0.6667, 0.499], ["C", 0.3333, 0.0, 0.499], ["C", 0.1667, 0.1667, 0.499], ["C", 0.3333, 0.5, 0.499], ["C", 0.5, 0.8333, 0.499], ["C", 0.5, 0.3333, 0.499], ["C", 0.6667, 0.6667, 0.499], ["C", 0.8333, 0.0, 0.499], ["C", 0.6667, 0.1667, 0.499], ["C", 0.8333, 0.5, 0.499], ["C", 0.0, 0.8333, 0.499], ["C", 0.0, 0.3333, 0.499], ["Si", 0.1667, 0.6667, 0.4556], ["Si", 0.3333, 0.0, 0.4556], ["Si", 0.1667, 0.1667, 0.4556], ["Si", 0.3333, 0.5, 0.4556], ["Si", 0.5, 0.8333, 0.4556], ["Si", 0.5, 0.3333, 0.4556], ["Si", 0.6667, 0.6667, 0.4556], ["Si", 0.8333, 0.0, 0.4556], ["Si", 0.6667, 0.1667, 0.4556], ["Si", 0.8333, 0.5, 0.4556], ["Si", 0.0, 0.8333, 0.4556], ["Si", 0.0, 0.3333, 0.4556], ["C", 1.0, 0.5, 0.4413], ["C", 0.1667, 0.8333, 0.4413], ["C", 0.0, 0.0, 0.4413], ["C", 0.1667, 0.3333, 0.4413], ["C", 0.3333, 0.6667, 0.4413], ["C", 0.3333, 0.1667, 0.4413], ["C", 0.5, 0.5, 0.4413], ["C", 0.6667, 0.8333, 0.4413], ["C", 0.5, 1.0, 0.4413], ["C", 0.6667, 0.3333, 0.4413], ["C", 0.8333, 0.6667, 0.4413], ["C", 0.8333, 0.1667, 0.4413], ["Si", 1.0, 0.5, 0.3979], ["Si", 0.1667, 0.8333, 0.3979], ["Si", 0.0, 0.0, 0.3979], ["Si", 0.1667, 0.3333, 0.3979], ["Si", 0.3333, 0.6667, 0.3979], ["Si", 0.3333, 0.1667, 0.3979], ["Si", 0.5, 0.5, 0.3979], ["Si", 0.6667, 0.8333, 0.3979], ["Si", 0.5, 1.0, 0.3979], ["Si", 0.6667, 0.3333, 0.3979], ["Si", 0.8333, 0.6667, 0.3979], ["Si", 0.8333, 0.1667, 0.3979], ["C", 0.1667, 0.6667, 0.3834], ["C", 0.3333, 0.0, 0.3834], ["C", 0.1667, 0.1667, 0.3834], ["C", 0.3333, 0.5, 0.3834], ["C", 0.5, 0.8333, 0.3834], ["C", 0.5, 0.3333, 0.3834], ["C", 0.6667, 0.6667, 0.3834], ["C", 0.8333, 0.0, 0.3834], ["C", 0.6667, 0.1667, 0.3834], ["C", 0.8333, 0.5, 0.3834], ["C", 0.0, 0.8333, 0.3834], ["C", 0.0, 0.3333, 0.3834], ["H", 0.1667, 0.6667, 0.3588], ["H", 0.3333, 0.0, 0.3588], ["H", 0.1667, 0.1667, 0.3588], ["H", 0.3333, 0.5, 0.3588], ["H", 0.5, 0.8333, 0.3588], ["H", 0.5, 0.3333, 0.3588], ["H", 0.6667, 0.6667, 0.3588], ["H", 0.8333, 0.0, 0.3588], ["H", 0.6667, 0.1667, 0.3588], ["H", 0.8333, 0.5, 0.3588], ["H", 0.0, 0.8333, 0.3588], ["H", 0.0, 0.3333, 0.3588], ["Si", 0.002, 0.4974, 0.9983], ["Si", 0.1635, 0.8329, 0.9996], ["Si", 0.9973, 0.9961, 0.9998], ["Si", 0.1633, 0.3305, 0.0002], ["Si", 0.332, 0.6666, 0.9988], ["Si", 0.331, 0.1663, 0.0007], ["Si", 0.4985, 0.498, 0.0006], ["Si", 0.6628, 0.8302, 0.9994], ["Si", 0.4955, 0.9976, 0.9999], ["Si", 0.6648, 0.331, 0.0003], ["Si", 0.8308, 0.6665, 0.9993], ["Si", 0.8304, 0.1647, 0.0008], ["C", 0.1648, 0.6663, 0.0136], ["C", 0.3302, 0.9986, 0.0141], ["C", 0.1636, 0.1642, 0.0144], ["C", 0.3312, 0.4988, 0.0139], ["C", 0.4983, 0.8323, 0.0141], ["C", 0.4993, 0.3319, 0.0147], ["C", 0.6649, 0.6654, 0.0141], ["C", 0.8308, 0.9974, 0.0139], ["C", 0.6637, 0.1646, 0.0144], ["C", 0.8336, 0.4993, 0.0125], ["C", 0.9976, 0.8307, 0.0145], ["C", 0.9976, 0.3313, 0.0144], ["Si", 0.1661, 0.6666, 0.0572], ["Si", 0.3326, 0.9994, 0.0576], ["Si", 0.1658, 0.166, 0.0577], ["Si", 0.3329, 0.5, 0.0574], ["Si", 0.4996, 0.833, 0.0574], ["Si", 0.4999, 0.333, 0.0579], ["Si", 0.6664, 0.6667, 0.0576], ["Si", 0.8328, 0.9993, 0.0575], ["Si", 0.6659, 0.1661, 0.0578], ["Si", 0.8338, 0.5001, 0.057], ["Si", 0.9996, 0.8326, 0.0577], ["Si", 0.9997, 0.3332, 0.0577], ["C", 0.1667, 0.5, 0.0721], ["C", 0.3333, 0.8333, 0.0721], ["C", 0.1667, 1.0, 0.0721], ["C", 0.3333, 0.3333, 0.0721], ["C", 0.5, 0.6667, 0.0721], ["C", 0.5, 0.1667, 0.0721], ["C", 0.6667, 0.5, 0.0721], ["C", 0.8333, 0.8333, 0.0721], ["C", 0.6667, 1.0, 0.0721], ["C", 0.8333, 0.3333, 0.0721], ["C", 0.0, 0.6667, 0.0721], ["C", 0.0, 0.1667, 0.0721], ["Si", 0.1667, 0.5, 0.1156], ["Si", 0.3333, 0.8333, 0.1156], ["Si", 0.1667, 1.0, 0.1156], ["Si", 0.3333, 0.3333, 0.1156], ["Si", 0.5, 0.6667, 0.1156], ["Si", 0.5, 0.1667, 0.1156], ["Si", 0.6667, 0.5, 0.1156], ["Si", 0.8333, 0.8333, 0.1156], ["Si", 0.6667, 1.0, 0.1156], ["Si", 0.8333, 0.3333, 0.1156], ["Si", 0.0, 0.6667, 0.1156], ["Si", 0.0, 0.1667, 0.1156], ["C", 0.1667, 0.6667, 0.1301], ["C", 0.3333, 0.0, 0.1301], ["C", 0.1667, 0.1667, 0.1301], ["C", 0.3333, 0.5, 0.1301], ["C", 0.5, 0.8333, 0.1301], ["C", 0.5, 0.3333, 0.1301], ["C", 0.6667, 0.6667, 0.1301], ["C", 0.8333, 0.0, 0.1301], ["C", 0.6667, 0.1667, 0.1301], ["C", 0.8333, 0.5, 0.1301], ["C", 0.0, 0.8333, 0.1301], ["C", 0.0, 0.3333, 0.1301], ["Si", 0.1667, 0.6667, 0.1734], ["Si", 0.3333, 0.0, 0.1734], ["Si", 0.1667, 0.1667, 0.1734], ["Si", 0.3333, 0.5, 0.1734], ["Si", 0.5, 0.8333, 0.1734], ["Si", 0.5, 0.3333, 0.1734], ["Si", 0.6667, 0.6667, 0.1734], ["Si", 0.8333, 0.0, 0.1734], ["Si", 0.6667, 0.1667, 0.1734], ["Si", 0.8333, 0.5, 0.1734], ["Si", 0.0, 0.8333, 0.1734], ["Si", 0.0, 0.3333, 0.1734], ["C", 1.0, 0.5, 0.1877], ["C", 0.1667, 0.8333, 0.1877], ["C", 0.0, 0.0, 0.1877], ["C", 0.1667, 0.3333, 0.1877], ["C", 0.3333, 0.6667, 0.1877], ["C", 0.3333, 0.1667, 0.1877], ["C", 0.5, 0.5, 0.1877], ["C", 0.6667, 0.8333, 0.1877], ["C", 0.5, 1.0, 0.1877], ["C", 0.6667, 0.3333, 0.1877], ["C", 0.8333, 0.6667, 0.1877], ["C", 0.8333, 0.1667, 0.1877], ["Si", 1.0, 0.5, 0.2312], ["Si", 0.1667, 0.8333, 0.2312], ["Si", 0.0, 0.0, 0.2312], ["Si", 0.1667, 0.3333, 0.2312], ["Si", 0.3333, 0.6667, 0.2312], ["Si", 0.3333, 0.1667, 0.2312], ["Si", 0.5, 0.5, 0.2312], ["Si", 0.6667, 0.8333, 0.2312], ["Si", 0.5, 1.0, 0.2312], ["Si", 0.6667, 0.3333, 0.2312], ["Si", 0.8333, 0.6667, 0.2312], ["Si", 0.8333, 0.1667, 0.2312], ["C", 0.1667, 0.6667, 0.2457], ["C", 0.3333, 0.0, 0.2457], ["C", 0.1667, 0.1667, 0.2457], ["C", 0.3333, 0.5, 0.2457], ["C", 0.5, 0.8333, 0.2457], ["C", 0.5, 0.3333, 0.2457], ["C", 0.6667, 0.6667, 0.2457], ["C", 0.8333, 0.0, 0.2457], ["C", 0.6667, 0.1667, 0.2457], ["C", 0.8333, 0.5, 0.2457], ["C", 0.0, 0.8333, 0.2457], ["C", 0.0, 0.3333, 0.2457], ["H", 0.1667, 0.6667, 0.2702], ["H", 0.3333, 0.0, 0.2702], ["H", 0.1667, 0.1667, 0.2702], ["H", 0.3333, 0.5, 0.2702], ["H", 0.5, 0.8333, 0.2702], ["H", 0.5, 0.3333, 0.2702], ["H", 0.6667, 0.6667, 0.2702], ["H", 0.8333, 0.0, 0.2702], ["H", 0.6667, 0.1667, 0.2702], ["H", 0.8333, 0.5, 0.2702], ["H", 0.0, 0.8333, 0.2702], ["H", 0.0, 0.3333, 0.2702], ["O", 0.9598, 0.6736, 0.8342], ["Sc", 0.8103, 0.9581, 0.6959], ["O", 0.3365, 0.2626, 0.7198], ["O", 0.0104, 0.6962, 0.911], ["O", 0.8423, 0.5764, 0.7231], ["O", 0.592, 0.8626, 0.8975], ["O", 0.9325, 0.7575, 0.7769], ["Sc", 0.9499, 0.8803, 0.8216], ["O", 0.4852, 0.983, 0.6663], ["O", 0.4263, 0.5294, 0.9088], ["O", 0.4228, 0.7559, 0.7258], ["O", 0.7419, 0.1123, 0.777], ["O", 0.7956, 0.818, 0.7313], ["O", 0.3672, 0.216, 0.904], ["Sc", 0.4063, 0.1897, 0.7548], ["O", 0.8538, 0.3573, 0.9103], ["O", 0.6686, 0.8311, 0.6665], ["Ta", 0.6759, 0.3275, 0.9195], ["Sc", 0.6712, 0.151, 0.8161], ["O", 0.0488, 0.8649, 0.713], ["O", 0.1576, 0.3233, 0.9625], ["O", 0.1646, 0.5716, 0.8916], ["Sc", 0.3367, 0.0383, 0.9296], ["O", 0.9921, 0.0145, 0.6665], ["O", 0.234, 0.3072, 0.8451], ["Sc", 0.4788, 0.9508, 0.8755], ["O", 0.8535, 0.0933, 0.9087], ["O", 0.1547, 0.2932, 0.9035], ["O", 0.5375, 0.8886, 0.8045], ["O", 0.8293, 0.6798, 0.9613], ["O", 0.996, 0.5289, 0.6679], ["O", 0.9928, 0.978, 0.9624], ["O", 0.6783, 0.0322, 0.718], ["O", 0.9733, 0.0083, 0.8588], ["Ta", 0.9704, 0.8323, 0.9316], ["Sc", 0.5107, 0.3396, 0.6923], ["O", 0.5992, 0.2586, 0.7241], ["O", 0.1723, 0.9587, 0.8267], ["O", 0.7124, 0.055, 0.8527], ["O", 0.3864, 0.3234, 0.7866], ["Sc", 0.2811, 0.4814, 0.878], ["O", 0.8218, 0.3671, 0.8189], ["O", 0.8243, 0.1616, 0.9629], ["O", 0.047, 0.5522, 0.776], ["Sc", 0.1823, 0.1477, 0.8783], ["Ta", 0.9896, 0.6777, 0.6947], ["O", 0.6624, 0.4861, 0.9088], ["Ta", 0.2293, 0.6243, 0.7553], ["Sc", 0.176, 0.6693, 0.9355], ["O", 0.3936, 0.9879, 0.7248], ["Sc", 0.655, 0.993, 0.9379], ["O", 0.7202, 0.4945, 0.7792], ["O", 0.8208, 0.1587, 0.668], ["O", 0.4998, 0.4935, 0.963], ["O", 0.4946, 0.494, 0.6663], ["Ta", 0.5529, 0.7279, 0.8136], ["O", 0.0195, 0.4922, 0.9606], ["O", 0.0038, 0.0934, 0.7272], ["Sc", 0.9396, 0.1889, 0.7619], ["O", 0.6627, 0.3257, 0.9622], ["O", 0.1054, 0.3203, 0.7887], ["O", 0.3371, 0.1737, 0.6661], ["O", 0.3482, 0.5935, 0.7859], ["Ta", 0.3481, 0.8478, 0.6961], ["O", 0.5532, 0.5296, 0.7235], ["O", 0.4748, 0.0762, 0.8407], ["O", 0.8134, 0.8115, 0.9069], ["O", 0.415, 0.5699, 0.8381], ["O", 0.327, 0.6723, 0.9617], ["O", 0.6307, 0.6867, 0.7804], ["Sc", 0.9874, 0.2933, 0.9319], ["O", 0.6556, 0.8272, 0.9612], ["O", 0.3319, 0.1731, 0.9631], ["O", 0.4928, 0.9989, 0.9622], ["O", 0.3038, 0.7994, 0.843], ["O", 0.7217, 0.8035, 0.8387], ["Ta", 0.3269, 0.9391, 0.8127], ["O", 0.3425, 0.6754, 0.6676], ["Sc", 0.3818, 0.551, 0.6991], ["Ta", 0.787, 0.9602, 0.8767], ["O", 0.1897, 0.3437, 0.6687], ["O", 0.302, 0.8173, 0.7762], ["O", 0.6729, 0.321, 0.6673], ["O", 0.895, 0.3089, 0.7268], ["O", 0.2071, 0.0255, 0.7643], ["Ta", 0.8938, 0.5439, 0.8003], ["O", 0.3003, 0.8614, 0.9026], ["O", 0.1838, 0.8283, 0.667], ["O", 0.9488, 0.008, 0.786], ["O", 0.1587, 0.8367, 0.9609], ["Ta", 0.7155, 0.6258, 0.7477], ["O", 0.5607, 0.1193, 0.9084], ["O", 0.1268, 0.9823, 0.9093], ["O", 0.2268, 0.4798, 0.7303], ["Sc", 0.1667, 0.1708, 0.6921], ["Ta", 0.7371, 0.2215, 0.703], ["Sc", 0.3284, 0.3388, 0.9354], ["O", 0.1625, 0.6942, 0.7179], ["Sc", 0.6187, 0.6389, 0.9289], ["O", 0.4867, 0.094, 0.7843], ["Ta", 0.0164, 0.9356, 0.7521], ["Sc", 0.5375, 0.9649, 0.7575], ["O", 0.8566, 0.6832, 0.6657], ["Ta", 0.2861, 0.3964, 0.8058], ["Sc", 0.123, 0.7166, 0.8723]]}, "definitions": "The barrier for holes is the channel's valence edge less the insulator's, and that for electrons is the insulator's conduction edge less the channel's. By our own rule, the glass's valence edge passes over one filled level for every 20 anions, which in oxides usually puts it 0.2 to 0.7 eV under the highest, and with nitrogen can put it further. Its conduction edge passes over up to as many empty levels that are spread over fewer than ten atoms.", "run_times": ["r²SCAN and HSE06 on the channel's crystal (8 atoms): 8 s on 16 vCPUs (Intel Xeon).", "melt, quench and vibrations of the glass with PET-MAD, 6 runs (104 atoms): 848 to 2,731 s each on 4 vCPUs (AMD EPYC, Intel Xeon).", "r²SCAN relaxation of the glass in the DFT code, 6 runs (104 atoms): 116 to 658 s each on 16 vCPUs (AMD EPYC, Intel Xeon).", "levels of the glass in the DFT code, once with HSE06 and twice with dielectric-dependent PBE0, 6 runs (104 atoms): 251 to 586 s each on 16 vCPUs (AMD EPYC, Intel Xeon).", "melt and quench of the insulator on the channel with PET-MAD, 10 runs (273 atoms): 531 to 1,534 s each on 16 vCPUs (AMD EPYC, Intel Xeon).", "r²SCAN relaxation of the stack in the DFT code, 10 runs (369 atoms): 210 to 668 s each on 16 vCPUs (Intel Xeon)."]}